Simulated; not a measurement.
{"formula": "Rb2SnBr6", "space_group": "Fm-3m", "property": "a U for most anions' p and metals' d shells, and the gap", "method": {"name": "ACBN0, starting from the crystal as relaxed in r²SCAN+rVV10", "program": "Octopus 16.4; Quantum ESPRESSO 7.5", "run_in": "PBEsol+U by ACBN0", "as_run": ["Octopus calculated a U, less its J, for each shell below, from its own orbitals and occupations by ACBN0, self-consistently in PBEsol, without spin or spin–orbit coupling and with no atom moved."], "by_quantity": ["band gap: PBEsol with ACBN0's U's"], "in_general": "ACBN0 gives most anions' p shells and most metals' filled or filling d shells a U, from their Hartree–Fock energy, self-consistently in PBEsol without spin–orbit coupling. Its orbitals aren't orthogonalised, which can change gaps by 1 eV. A magnet starts from its ground state's order, and its orbitals' states aren't searched. On 67 crystals, four magnetic, our tests missed measured gaps by 0.5 eV on average, and by up to 2.4. Octopus calculates the U's and the bands, and Quantum ESPRESSO checks the gap with the same U's. Our own scripts read the gaps from them."}, "notes": ["Octopus calculated a U, less its J, for each shell below, from its own orbitals and occupations by ACBN0, self-consistently in PBEsol, without spin or spin–orbit coupling and with no atom moved.", "Hubbard U: Sn 4d 17.14 and Br 4p 5.71 eV. No other shell gets one. A state counts towards a U by its share on that shell, so the U is smaller, often by half, where the shell's band mixes with another.", "The band edges were sought on the k-mesh, and at the ground state's own edges and nearest valleys."], "structure": {"cell": {"a": 10.588}, "sites": [["Rb", "8c", 0.25, 0.25, 0.25], ["Sn", "4a", 0, 0, 0], ["Br", "24e", 0.2468, 0, 0]], "relaxed_in": "r²SCAN+rVV10", "starting_structure": "a calculated one from the Materials Project"}, "values": {"band_gap_by_ACBN0_in_eV": 2.15, "mean_U_of_the_most_electronegative_anion's_p_shell_by_ACBN0_in_eV": 5.7}, "notes_on_the_results": {"notes": ["Band gap: those U's give 2.15 eV (Quantum ESPRESSO, which checks it, gives 2.18 eV). It is direct. In plain PBEsol, on the same structure, the gap is 1.08 eV."]}, "run_times": {"this_calculation": ["Octopus, PBEsol ACBN0 self-consistent DFT+U ground state with a second run without U (9 atoms, 2×2×2 k-mesh, 44×44×44 real-space grid): 6.9 min on 16 vCPUs (AMD EPYC)."]}}